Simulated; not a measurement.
{"formula": "HfAsTe", "space_group": "Immm", "property": "plasma frequency and Fermi velocity", "method": {"name": "r²SCAN", "program": "The DFT code and BoltzTraP2 26.3.1", "known_error": "In our tests on 28 metals, its plasma frequencies missed the measured ones by 13% in the median and were mostly too high, most of all in the magnets Fe and FeSn, at 1.7 and 2.6 times the measured."}, "notes": ["BoltzTraP2 interpolated the bands from 1805 irreducible k-points. The sums over the Fermi surface are at 300 K, without spin–orbit coupling. The plasma frequency is Drude's, unscreened. All electrons are taken to have one mean free path λ, which isn't calculated. Correlations that make electrons heavier are left out."], "values": {"plasma_frequency_eV": 1.71, "rms_fermi_velocity_1e5_m_per_s": 4.79, "resistivity_times_mean_free_path_1e-16_ohm_m2": 85.9, "lowest_plasma_frequency_eV": 1.37, "highest_plasma_frequency_eV": 2.15, "resistivity_times_mean_free_path_along_best_axis_1e-16_ohm_m2": 60.9, "resistivity_times_mean_free_path_along_worst_axis_1e-16_ohm_m2": 121}, "structure": {"cell": {"a": 3.723, "b": 5.409, "c": 13.408}, "sites": [["Hf", "4i", 0, 0, 0.3805], ["As", "4g", 0, 0.2425, 0], ["Te", "4j", 0.5, 0, 0.2098]], "relaxed_in": "r²SCAN", "starting_structure": "a calculated one, made by putting other elements into a structure from the Materials Project or the Crystallography Open Database and relaxing it with the learned potential PET-OMat"}, "ground_state": {"method": "r²SCAN", "program": "dft", "energy_above_hull_meV_per_atom": 22, "magnetic_order": "none"}, "notes_on_the_results": {"notes": ["The plasma frequency is 2.15 eV along a, 1.51 along c and 1.37 along b, with a root mean square of 1.71. On their own k-mesh, these sums have 0.11 states per eV and atom at the Fermi level.", "The resistivity times λ is 60.9 × 10⁻¹⁶ Ω m² along a, 98.0 along c and 121 along b, with a harmonic mean of 85.9."]}, "run_times": {"this_property": ["r²SCAN single point with band energies (6 atoms, 432 k-points, bands at 103 k-points): 18 s on 4 vCPUs (AMD EPYC).", "r²SCAN single point with band energies, 6 runs (6 atoms, 432 k-points): from 11 s (bands at 258 k-points) to 27 s (bands at 1,805 k-points) on 16 vCPUs (AMD EPYC), summing to 91 s.", "BoltzTraP2, band interpolation and Boltzmann transport, 4 runs (6 atoms): from 5 s (4 bands, 103 irreducible k-points) to 18 s (5 bands, 1,805 irreducible k-points) on 4 vCPUs (AMD EPYC), summing to 35 s.", "Together these used 28 vCPU-minutes."]}}